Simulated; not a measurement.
{"formula": "Li3SmSb2", "space_group": "P-3m1", "property": "optical response and colour of a metal", "method": {"name": "r²SCAN", "program": "our DFT code", "known_error": "In our tests on 21 metals, its reflectance near 633 nm missed the measured one by 4 percentage points in the median, but by 19 to 28 in copper, TiN and AuAl₂, and in an earlier test by 38 in VN."}, "notes": ["The spectrum is that of independent particles, without local fields or spin–orbit coupling. The free electrons' damping isn't calculated, but taken as 0.1 eV. The transitions between bands are smeared by 0.1 eV, and their lifetimes, which would smooth peaks and dips, are left out.", "A reflectance is a flat surface's at normal incidence, and the colour is that of its mirror reflection in daylight. They and ε are means over polarisations. The film is free-standing and has that mean ε, and the sunlight is AM1.5G. The sphere is far smaller than the wavelength, and a value for a range is a mean over photon energy. The dip is the lowest clear local minimum from 390 to 750 nm, and its place is only rough.", "The 4f electrons of Sm are held in the core, so every transition from or to them is missing.", "The remaining notes are on the crystal's structure and ground state.", "Sm is calculated as trivalent, with its 4f electrons held in the core, so their moment and levels are left out. Its PAW file is pslibrary's, regenerated with an added f projector that was set by agreement with VASP.", "The ground state's values with spin–orbit coupling are our DFT code's without it, plus the changes that VASP finds in r²SCAN, since our DFT code can't add it with our PAW files that hold 4f electrons in the core."], "caution": "Some of these results are doubtful; see the notes after them.", "structure": {"cell": {"a": 4.567, "c": 7.279}, "sites": [["Li", "1a", 0, 0, 0], ["Li", "2d", "1/3", "2/3", 0.1463], ["Sm", "1b", 0, 0, 0.5], ["Sb", "2d", "1/3", "2/3", 0.7526]], "relaxed_in": "r²SCAN", "starting_structure": "a calculated one from the Materials Project"}, "values": {"unscreened_plasma_energy_of_free_electrons_eV": null, "polarisation_of_plasmon_and_onset": "none, as they are those of the mean ε", "lowest_plasmon_eV": null, "interband_onset_eV": 1.01, "reflectance_percent": {"450 nm": 41, "550 nm": 40, "633 nm": 42, "650 nm": 43}, "permittivity_at_633_nm": {"ε1": 10, "ε2": 14}, "dip_in_reflectance": {"wavelength_nm": 500, "reflectance_percent": 36}, "interband_ε2": {"0.5 eV": 0.11, "0.75 eV": 0.02, "1 eV": 0.82, "1.25 eV": 8.1, "1.5 eV": 10, "2 eV": 14, "3 eV": 11, "5 eV": 11}, "colour_CIELAB": {"L*": 69, "a*": 4, "b*": 0, "C*": 4}, "sunlight_absorbed_by_an_opaque_piece_percent": 59, "daylight_through_a_10_nm_film_percent": 34, "width_of_hyperbolic_range_eV": 0.0, "absorption_of_a_small_sphere_in_water_um2_per_um3": {"400 to 700 nm": 11, "700 to 1350 nm": 2.3}, "mean_interband_ε2_from_800_to_2500_nm": 3.8}, "ground_state": {"method": "r²SCAN", "program": "our DFT code", "energy_above_hull_meV_per_atom": 0, "magnetic_order_without_4f_moments": "none"}, "notes_on_the_results": {"notes": ["In this method it is a semimetal, whose few free carriers depend on how the Fermi level is smeared. Their plasma energy comes out about 0.4 eV (0.4 across c and 0.5 along c), which is too rough to count as a value, and the plasmon gets none either.", "Up to 8 eV, the mean ε₂ of the transitions between bands has local peaks of 15 at 1.8 eV and 13 at 2.8 eV. It first reaches 1 at 1.01 eV.", "At 633 nm, by axis, ε is 10 + 18i across c and 10 + 8.3i along c. Depending on the polarisation, it reflects 46% across c and 35% along c, a contrast of 12 points by the unrounded values.", "The absorption of a small sphere of it in water has no strong, clear peak between 0.5 and 5 eV, but rises to 46 μm² per μm³ by 5 eV. The sphere's plasmon needs ε₁ near −3.5 and a small ε₂.", "From 4.54 eV to 5.31 eV, ε₁ is negative for one polarisation and positive for another. But to count as hyperbolic it has to be larger in size than ε₂ in both, and no such range is 0.05 eV wide. Within that stretch it comes nearest at 4.76 eV, where ε is 2.2 + 11i across c and −2.5 + 13i along c.", "The remaining notes are on the crystal's structure and ground state.", "The ground state's bands, in r²SCAN, touch or overlap only slightly, and that functional can close a real gap."]}, "run_times": {"this_property": ["Our DFT code, r²SCAN single point with independent-particle optics (6 atoms, 450 k-points, 43 empty bands): 4.7 min on 4 vCPUs (AMD EPYC)."]}}